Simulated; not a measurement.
{"formula": "NbCoB", "space_group": "Pnma", "property": "plasma frequency and Fermi velocity", "method": {"name": "r²SCAN", "program": "The DFT code and BoltzTraP2 26.3.1", "known_error": "In our tests on 28 metals, its plasma frequencies missed the measured ones by 13% in the median and were mostly too high, most of all in the magnets Fe and FeSn, at 1.7 and 2.6 times the measured."}, "notes": ["BoltzTraP2 interpolated the bands from 685 irreducible k-points. The sums over the Fermi surface are at 300 K, without spin–orbit coupling. The plasma frequency is Drude's, unscreened. All electrons are taken to have one mean free path λ, which isn't calculated. Correlations that make electrons heavier are left out.", "These are the figures of the magnetic order that is given, and can change much with that order.", "The remaining notes are on the crystal's structure and ground state.", "r²SCAN puts the magnetic metals Cr, Fe and Co too low in energy beside many of their compounds, so one that has been made can seem unstable, most of all where that element is among its competing phases."], "caution": "The crystal's structure or ground state is in some doubt; see the notes after the results.", "values": {"plasma_frequency_eV": 3.35, "rms_fermi_velocity_1e5_m_per_s": 2.64, "resistivity_times_mean_free_path_1e-16_ohm_m2": 12.5, "lowest_plasma_frequency_eV": 3.07, "highest_plasma_frequency_eV": 3.68, "resistivity_times_mean_free_path_along_best_axis_1e-16_ohm_m2": 10.9, "resistivity_times_mean_free_path_along_worst_axis_1e-16_ohm_m2": 14.0, "spin_polarisation_of_current_percent": -14}, "structure": {"cell": {"a": 5.809, "b": 3.331, "c": 6.728}, "sites": [["Nb", "4c", 0.023, 0.25, 0.1821], ["Co", "4c", 0.1428, 0.25, 0.5602], ["B", "4c", 0.2752, 0.25, 0.8819]], "relaxed_in": "r²SCAN", "starting_structure": "a calculated one from the Open Quantum Materials Database"}, "ground_state": {"method": "r²SCAN", "program": "dft", "energy_above_hull_meV_per_atom": 47, "magnetic_order": "ferromagnetic", "kind_of_order_is_decided_in_this_method": false}, "notes_on_the_results": {"notes": ["The plasma frequency is 3.68 eV along c, 3.28 along b and 3.07 along a, with a root mean square of 3.35.", "The resistivity times λ is 10.9 × 10⁻¹⁶ Ω m² along c, 13.0 along b and 14.0 along a, with a harmonic mean of 12.5.", "The mean plasma frequency is 2.20 eV for the majority spin and 2.53 eV for the minority spin, which add in squares. In these sums the two spins have 0.29 and 0.37 states per eV and atom, with root-mean-square velocities of 2.61 and 2.67 × 10⁵ m/s. With one relaxation time, the current's spin polarisation is 14%, in favour of the minority spin.", "The remaining notes are on the crystal's structure and ground state.", "Another structure of this formula, one built by analogy with a form of NbFeB, in space group P-62m, lies 38 meV per atom below the crystal.", "The magnetic order is undecided, since the lowest states are too close to rank with confidence. DFT often gives a metal weak moments that the real one lacks, so this one's may not be real."]}, "run_times": {"this_property": ["r²SCAN single point with band energies, 6 runs (12 atoms, 660 k-points, spin-polarised): from 15 s (bands at 105 k-points) to 42 s (bands at 320 k-points) on 16 vCPUs, summing to 3.3 min.", "BoltzTraP2, band interpolation and Boltzmann transport, 3 runs (12 atoms, 15 bands): from 4 s (105 irreducible k-points) to 5 s (685 irreducible k-points) on 4 vCPUs (AMD EPYC), summing to 14 s.", "Together these used 53 vCPU-minutes."]}}